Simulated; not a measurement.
{"material": "amorphous SiO₂/largely crystalline HfO₂ with an oxide layer of 75% Zr and 25% Ti", "family": "dipole layers between amorphous silica and largely crystalline hafnia", "design": {"dopant": "Zr", "codopant": "Ti", "share": 25}, "added_cations_1e14_per_cm2": {"Ti": 1.81, "Zr": 5.44}, "method": "Learned potentials made this structure. NEP89 quenched the two films, and PET-MAD relaxed them, and then, with every mass set to 25 u, melted the middle of the stack at 5000 K, held it at 3200 K for 4.5 ps, cooled it to 1400 K in 9 ps and then to 100 K, and relaxed it. r²SCAN at 500 eV (PAW, Γ point, dipole correction) then relaxed it for up to 12 steps, towards 0.12 eV/Å. Atoms tagged 0 stayed where the potentials put them, and those tagged 2 moved as one body. The undoped stacks' and crystalline oxides' values were calculated beforehand in the DFT code, with the same PAW files. A threshold shift is the vacuum step of a blank, which is the same stack with a layer of HfO₂, less this stack's.", "check_against_measurements": "This method missed its check: for six elements, differences between mean shifts were 0.32 V off, where 0.25 was allowed and predicting no change gives 0.44. That supports a large change's direction, and not its size. The other quantities are unchecked. Measured with Ti alone, in other stacks: about +0.25 V for 1 nm of its oxide (Maeng et al., Applied Physics Letters 96, 082905, 2010). No measured shift was compared for Zr.", "limits": "There is no silicon channel, gate metal or fixed charge, and the layer was put at the interface by hand. The potentials have no explicit long-range electrostatics. PET-MAD's energies favour large dipoles more than r²SCAN's do, so it probably exaggerates differences between layers. The slab's free faces can set its gap. The melt's height is fixed by an assumed volume for each oxide, which the added thickness mostly repeats.", "note": "This is one small glass. Its step scatters from glass to glass by 0.6 to 1.2 V, depending on the layer, so only the mean of many is a prediction. A state's shares are as the DFT code divides it among the atoms, and another division would give other shares.", "zero_of_the_shifts": "The blank only adds HfO₂ to HfO₂, which should shift nothing, yet its vacuum step lies 0.26 ± 0.05 V from that of the stack with no layer, for an unknown cause. So the zero of these shifts is unsure by about that much, and those from the blank were mostly more negative than the measured ones. This layer's mean shift is negative from the blank and positive from the stack with no layer, so the calculation doesn't show which way it moves a threshold.", "threshold_shift_of_all_cells_V": {"mean": -0.047, "standard_error": 0.061, "cells": 127, "mean_from_the_stack_with_no_layer": 0.218}, "r2SCAN": {"vacuum_step_hafnia_less_silica_eV": -0.77, "slab_gap_eV": 3.708, "highest_filled_state_shares": {"O": 0.95, "Si": 0.0, "Hf": 0.04, "Zr": 0.0, "Ti": 0.0}, "lowest_empty_state_shares": {"O": 0.26, "Si": 0.0, "Hf": 0.05, "Zr": 0.12, "Ti": 0.56}, "threshold_shift_V": -0.237, "largest_force_left_eV_per_angstrom": 0.066, "dopants": {"Ti": {"effective_coordination_number": 4.23, "oxygen_bond_angstrom": 1.852, "share_of_its_oxygens_on_Si": 0.22, "share_of_its_oxygens_on_Hf": 0.44}, "Zr": {"effective_coordination_number": 5.15, "oxygen_bond_angstrom": 2.069, "share_of_its_oxygens_on_Si": 0.2, "share_of_its_oxygens_on_Hf": 0.64}}, "Si_O_Si_bridges": 44, "oxygens_on_one_Si": 8, "O_O_bonds": 0}, "structure_from_the_learned_potentials": {"cell_angstrom": [10.5, 10.5, 29.0], "elements": "O Si O Si O O O O O O Si O Si O O O O Si O Si O O O Si O O Si O O O O Si Si Si O O Si O Si O O O O O O O Si Si Si O Si O Si Si O Si O O O O Si O Si Si O O O O O O Si O O Hf O O Hf Hf Hf Hf O Hf O O Hf O Hf Hf Hf Hf O Hf O O O Hf O O Hf Hf O O O O O O O O O O O Hf Hf O O O O O Hf O Hf Hf O Hf Hf O O O Hf O O O O O O O Hf O O O O O O O Zr O Zr O O Zr O O O O O O O Ti O O Zr O Zr O O Ti Zr O", "tags": "011100111010010010100100011001100000111000110001110100000111101111111011211212222112122221111221122112222122121211212221211211122221121111121211111111111111111111111111", "positions_angstrom": [[3.092, 1.121, 7.497], [10.355, 10.216, 9.985], [5.478, 5.884, 9.392], [6.728, 8.953, 11.002], [2.183, 6.984, 5.706], [3.866, 6.94, 7.746], [2.04, 2.19, 9.571], [9.968, 8.7, 9.46], [10.302, 10.166, 11.651], [9.058, 6.115, 8.415], [1.463, 7.474, 12.157], [5.565, 9.463, 7.339], [1.804, 0.98, 8.462], [10.363, 6.066, 10.347], [3.583, 2.873, 5.683], [0.832, 9.074, 6.344], [9.409, 1.037, 9.678], [8.568, 6.41, 6.905], [1.414, 10.301, 9.509], [7.041, 9.083, 7.9], [3.903, 4.361, 7.98], [1.642, 7.834, 10.573], [1.005, 6.893, 8.017], [4.42, 4.039, 6.466], [9.868, 6.897, 6.015], [5.878, 7.643, 11.364], [6.164, 7.876, 14.787], [9.535, 0.22, 5.336], [8.294, 2.97, 7.966], [10.289, 7.561, 12.345], [1.924, 8.513, 13.278], [8.001, 0.454, 5.869], [0.483, 0.132, 6.071], [3.167, 1.306, 5.892], [6.786, 10.088, 5.131], [8.024, 4.979, 6.282], [3.289, 5.19, 11.604], [6.222, 1.723, 12.695], [5.867, 1.397, 11.157], [7.524, 7.674, 7.146], [7.779, 2.079, 5.69], [0.487, 0.898, 7.518], [7.197, 8.853, 9.462], [7.621, 5.731, 10.773], [7.997, 10.326, 7.398], [5.934, 3.531, 6.672], [3.774, 6.914, 6.102], [8.461, 2.386, 9.485], [2.798, 2.212, 11.037], [2.302, 6.109, 12.494], [7.532, 3.424, 6.614], [4.93, 5.311, 11.845], [3.947, 5.738, 8.853], [5.308, 9.598, 5.742], [4.627, 8.132, 5.39], [0.841, 7.464, 6.494], [4.285, 0.281, 5.324], [4.673, 7.241, 15.08], [3.007, 3.266, 18.389], [8.012, 8.998, 11.996], [9.521, 8.956, 12.513], [4.343, 5.45, 5.638], [0.482, 7.354, 9.52], [6.029, 6.104, 10.889], [7.01, 2.029, 10.152], [2.823, 3.676, 11.727], [2.026, 1.34, 12.164], [2.956, 5.657, 10.075], [9.832, 9.567, 13.998], [1.712, 0.873, 5.259], [8.972, 5.358, 9.901], [2.722, 10.055, 18.298], [3.787, 3.114, 21.862], [9.509, 6.177, 16.633], [10.381, 1.299, 20.162], [8.988, 8.361, 23.817], [1.303, 8.488, 18.509], [10.284, 3.11, 23.445], [2.373, 8.362, 22.344], [5.036, 3.11, 23.446], [6.508, 10.11, 22.055], [3.344, 10.386, 16.345], [6.889, 8.221, 16.176], [9.037, 6.609, 21.859], [6.772, 1.284, 18.149], [8.987, 1.363, 23.817], [10.284, 6.609, 23.445], [10.286, 10.109, 23.446], [7.622, 1.36, 22.341], [4.002, 6.6, 19.749], [2.656, 8.388, 20.226], [4.38, 3.15, 19.811], [5.433, 2.851, 17.798], [9.036, 10.109, 21.86], [3.739, 8.363, 23.82], [9.177, 2.977, 19.742], [5.846, 10.276, 11.072], [3.738, 4.867, 23.821], [2.372, 4.863, 22.345], [6.633, 8.354, 18.149], [10.424, 4.365, 16.517], [0.929, 4.86, 23.867], [3.738, 1.363, 23.819], [8.988, 4.862, 23.818], [1.259, 6.612, 22.056], [5.221, 10.173, 17.656], [9.038, 3.11, 21.858], [6.181, 8.359, 23.865], [5.238, 4.097, 15.164], [6.51, 3.11, 22.056], [7.89, 4.965, 16.172], [5.036, 10.109, 23.446], [9.26, 10.117, 19.728], [7.835, 8.365, 20.204], [6.18, 1.36, 23.868], [8.075, 6.92, 18.062], [1.259, 3.11, 22.058], [1.259, 10.112, 22.057], [7.623, 4.86, 22.341], [0.06, 8.023, 16.966], [2.371, 1.362, 22.345], [9.033, 6.695, 19.797], [6.919, 6.64, 14.024], [7.622, 8.361, 22.342], [4.154, 10.083, 19.759], [5.01, 6.864, 17.768], [0.27, 10.319, 18.259], [3.787, 10.111, 21.861], [5.035, 6.609, 23.445], [6.508, 6.61, 22.054], [3.788, 6.613, 21.861], [8.297, 4.808, 20.185], [5.312, 1.282, 19.778], [0.93, 8.36, 23.869], [7.846, 1.387, 20.1], [2.733, 1.324, 20.229], [1.434, 1.44, 18.731], [5.14, 4.942, 19.887], [10.469, 5.982, 18.565], [0.93, 1.36, 23.869], [1.74, 10.402, 15.032], [6.18, 4.859, 23.867], [5.218, 8.376, 19.756], [2.471, 1.611, 16.806], [0.829, 8.339, 15.069], [7.854, 3.532, 14.14], [8.937, 3.046, 15.824], [10.351, 6.67, 14.888], [4.368, 1.844, 10.749], [0.739, 0.732, 13.572], [7.848, 10.037, 18.237], [2.495, 5.038, 20.163], [10.214, 2.018, 14.582], [9.13, 3.742, 10.124], [2.524, 6.753, 18.23], [6.017, 9.359, 14.079], [4.508, 1.252, 15.303], [3.715, 6.734, 16.529], [8.41, 2.604, 17.891], [10.372, 8.35, 19.894], [4.024, 3.114, 16.448], [0.476, 3.25, 18.842], [6.248, 0.807, 14.444], [7.35, 1.403, 15.971], [2.963, 4.976, 16.464], [6.809, 4.866, 14.69], [1.621, 4.814, 18.19], [2.63, 8.354, 16.27]]}, "structure_after_r2SCAN": {"cell_angstrom": [10.5, 10.5, 29.0], "elements": "O Si O Si O O O O O O Si O Si O O O O Si O Si O O O Si O O Si O O O O Si Si Si O O Si O Si O O O O O O O Si Si Si O Si O Si Si O Si O O O O Si O Si Si O O O O O O Si O O Hf O O Hf Hf Hf Hf O Hf O O Hf O Hf Hf Hf Hf O Hf O O O Hf O O Hf Hf O O O O O O O O O O O Hf Hf O O O O O Hf O Hf Hf O Hf Hf O O O Hf O O O O O O O Hf O O O O O O O Zr O Zr O O Zr O O O O O O O Ti O O Zr O Zr O O Ti Zr O", "tags": "011100111010010010100100011001100000111000110001110100000111101111111011211212222112122221111221122112222122121211212221211211122221121111121211111111111111111111111111", "positions_angstrom": [[3.092, 1.121, 7.497], [10.39, 10.226, 9.987], [5.475, 5.924, 9.392], [6.8, 9.003, 11.03], [2.183, 6.984, 5.706], [3.866, 6.94, 7.746], [2.067, 2.198, 9.561], [9.999, 8.712, 9.46], [10.381, 10.205, 11.645], [9.058, 6.115, 8.415], [1.511, 7.511, 12.172], [5.565, 9.463, 7.339], [1.804, 0.98, 8.462], [10.374, 6.086, 10.348], [3.583, 2.873, 5.683], [0.832, 9.074, 6.344], [9.453, 1.054, 9.674], [8.568, 6.41, 6.905], [1.446, 10.296, 9.497], [7.041, 9.083, 7.9], [3.903, 4.361, 7.98], [1.682, 7.841, 10.574], [1.005, 6.893, 8.017], [4.42, 4.039, 6.466], [9.868, 6.897, 6.015], [5.942, 7.69, 11.376], [6.47, 8.103, 14.826], [9.535, 0.22, 5.336], [8.294, 2.97, 7.966], [10.351, 7.609, 12.346], [2.021, 8.566, 13.259], [8.001, 0.454, 5.869], [0.483, 0.132, 6.071], [3.167, 1.306, 5.892], [6.786, 10.088, 5.131], [8.024, 4.979, 6.282], [3.306, 5.218, 11.599], [6.33, 1.887, 12.668], [5.932, 1.454, 11.171], [7.524, 7.674, 7.146], [7.779, 2.079, 5.69], [0.487, 0.898, 7.518], [7.206, 8.898, 9.467], [7.627, 5.737, 10.761], [7.997, 10.326, 7.398], [5.934, 3.531, 6.672], [3.774, 6.914, 6.102], [8.497, 2.398, 9.48], [2.863, 2.237, 11.006], [2.322, 6.126, 12.498], [7.532, 3.424, 6.614], [4.939, 5.377, 11.837], [3.947, 5.738, 8.853], [5.308, 9.598, 5.742], [4.627, 8.132, 5.39], [0.841, 7.464, 6.494], [4.285, 0.281, 5.324], [4.979, 7.479, 15.118], [3.297, 3.457, 18.384], [8.11, 9.047, 11.99], [9.614, 9.014, 12.54], [4.343, 5.45, 5.638], [0.51, 7.368, 9.532], [6.046, 6.153, 10.882], [7.048, 2.037, 10.121], [2.87, 3.693, 11.718], [2.123, 1.343, 12.126], [2.95, 5.656, 10.067], [9.976, 9.66, 14.005], [1.712, 0.873, 5.259], [8.989, 5.373, 9.903], [3.044, 10.305, 18.308], [4.177, 3.358, 21.891], [9.776, 6.367, 16.673], [10.722, 1.541, 20.18], [9.378, 8.605, 23.845], [1.641, 8.724, 18.554], [10.675, 3.354, 23.473], [2.763, 8.606, 22.372], [5.427, 3.354, 23.475], [6.898, 10.354, 22.083], [3.565, 10.618, 16.335], [7.231, 8.42, 16.203], [9.427, 6.853, 21.887], [7.084, 1.519, 18.182], [9.378, 1.607, 23.845], [10.674, 6.853, 23.473], [10.676, 10.353, 23.474], [8.012, 1.604, 22.37], [4.365, 6.84, 19.77], [3.011, 8.64, 20.243], [4.68, 3.402, 19.82], [5.712, 3.068, 17.793], [9.427, 10.353, 21.888], [4.129, 8.607, 23.848], [9.502, 3.218, 19.765], [5.931, 10.332, 11.154], [4.128, 5.111, 23.849], [2.762, 5.107, 22.374], [6.967, 8.601, 18.18], [10.684, 4.572, 16.529], [1.319, 5.104, 23.895], [4.128, 1.607, 23.848], [9.378, 5.106, 23.846], [1.65, 6.856, 22.084], [5.542, 10.414, 17.709], [9.428, 3.354, 21.887], [6.571, 8.603, 23.893], [5.512, 4.311, 15.161], [6.9, 3.354, 22.084], [8.147, 5.17, 16.165], [5.426, 10.353, 23.474], [9.595, 10.352, 19.751], [8.191, 8.616, 20.226], [6.57, 1.604, 23.896], [8.368, 7.115, 18.11], [1.649, 3.354, 22.086], [1.649, 10.356, 22.085], [8.013, 5.104, 22.37], [0.364, 8.206, 17.023], [2.762, 1.605, 22.374], [9.369, 6.931, 19.826], [7.196, 6.871, 14.025], [8.012, 8.605, 22.37], [4.502, 10.332, 19.764], [5.317, 7.128, 17.788], [0.594, 10.54, 18.292], [4.177, 10.355, 21.89], [5.426, 6.853, 23.473], [6.898, 6.854, 22.083], [4.178, 6.857, 21.889], [8.639, 5.044, 20.23], [5.649, 1.543, 19.815], [1.32, 8.604, 23.897], [8.197, 1.622, 20.131], [3.084, 1.567, 20.248], [1.755, 1.682, 18.773], [5.487, 5.179, 19.862], [10.782, 6.182, 18.603], [1.32, 1.603, 23.897], [1.943, 10.568, 15.016], [6.57, 5.103, 23.895], [5.567, 8.616, 19.789], [2.699, 1.832, 16.778], [1.069, 8.521, 15.126], [8.078, 3.702, 14.14], [9.187, 3.254, 15.834], [10.559, 6.877, 14.916], [4.433, 1.878, 10.73], [0.852, 0.827, 13.57], [8.173, 10.28, 18.257], [2.888, 5.231, 20.184], [10.405, 2.162, 14.58], [9.16, 3.757, 10.114], [2.847, 6.979, 18.278], [6.316, 9.598, 14.138], [4.775, 1.451, 15.336], [4.012, 6.974, 16.564], [8.718, 2.835, 17.916], [10.716, 8.578, 19.925], [4.301, 3.328, 16.453], [0.797, 3.497, 18.88], [6.514, 1.054, 14.46], [7.617, 1.64, 15.995], [3.261, 5.215, 16.499], [7.077, 5.081, 14.682], [1.945, 5.046, 18.232], [2.909, 8.571, 16.289]]}, "run_times": ["melt and quench of 2 cells with the learned potential PET-MAD, 64 runs (168 atoms): 2,771 to 4,837 s each on 4 vCPUs (AMD EPYC, Intel Xeon).", "r²SCAN relaxation, 128 runs (168 atoms): 106 to 725 s each on 16 vCPUs (AMD EPYC, Intel Xeon).", "HSE06 single point, 4 runs (168 atoms): 511 to 561 s each on 16 vCPUs (AMD EPYC)."]}